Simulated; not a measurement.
{"formula": "ZrCrP", "space_group": "Pnma", "property": "barrier to an atom's migration", "of": {"atom": "Cr", "mechanism": "vacancy", "path": "the easiest"}, "method": {"name": "r²SCAN in a supercell, on paths from nudged elastic bands in the learned potential PET-OMat", "program": "The DFT code, with UPET 0.3.1 and ASE 3.30 for the paths", "known_error": ""}, "notes": ["The barrier is the least energy, above the lowest form of one isolated vacancy, at which the hops that were found join into an endless path. The energy to make the vacancy, its binding to other defects, and zero-point motion are left out.", "The supercell has 48 atoms and repeats every 9.9 Å, with the crystal's lattice held. The vacancy is neutral, since the crystal is a metal.", "The potential's own figures come from structures that the learned potential PET-OMat relaxed and DFT didn't. The potential was trained on PBE.", "Only hops between Cr's own sites were tried, though in an alloy a path through another element's may be lower.", "The search follows a limited number of forms and hops, and can miss a lower path.", "Fixed settings of the search for hops, unless a run says otherwise: BFGS relaxes the defect's forms to 0.015 eV/Å or for 150 steps, whichever comes first. Each hop is first relaxed halfway along, in up to 5 of the roomiest ways past the atoms in between. Only hops that may bear on a barrier, and a few more, get a band, by one of those ways. Another way gets one only if its middle lies below that band's top, so a lower way can be missed. A band starts with 5 to 9 images between its ends, and has springs of 1 eV/Å² and the improved tangent. FIRE moves it to 0.3 eV/Å or for 25 steps, and then, with its top image climbing and looser limits for the others, to 0.04 eV/Å or for 80 steps. A band that passes a resting place is split there. A top image that hasn't settled is then moved on its own, by BFGS. A hop is given up if its ends relax to other places, if over 0.12 eV/Å is left on its top image, or if an atom jumps over 2.2 Å between images. In a larger cell BFGS relaxes each form and saddle to 0.01 eV/Å or for 110 steps, with a saddle kept from moving along its unstable mode, or along its band if none is found. It counts as lost there if its fastest atom's distance to one of its 4 nearest neighbours changes by over 0.3 Å. Any band still running 120 minutes into the search is stopped, and so is any relaxation at 180 minutes.", "Fixed settings of the denser bands in PET-OMat: up to 12 hops that still have no saddle, and may decide the easiest path or the barrier that was asked for, get such bands from two starts, and keep the lower. Those have 7 to 35 images between their ends, whatever number the run has set, and springs of 5 eV/Å². FIRE moves them whole for up to 250 steps, and only then do their top images climb, by BFGS. They are given up 220 minutes into the search, and in this potential the search's other two limits on time are 180 minutes longer than usual.", "Fixed settings of DFT's correction of a hop: it takes up to 10 quasi-Newton steps, which start from the potential's force constants and move no atom over 0.2 Å. They end once the next is predicted to change the energy by under 0.02 eV, or 0.06 after the last that is allowed, and that change is added. A saddle whose first forces reach 0.15 eV/Å (rms) is also tested by a step off it, if any step is left.", "The remaining notes are on the crystal's structure and ground state.", "r²SCAN puts the magnetic metals Cr, Fe and Co too low in energy beside many of their compounds, so one that has been made can seem unstable, most of all where that element is among its competing phases.", "r²SCAN can give a metal moments that are too large, or that the real one lacks, and can choose the wrong order.", "r²SCAN's large moments on Cr made several metals' volumes over 5% too large in our tests."], "caution": "Some of these results are doubtful; see the notes after them.", "values": {"barrier_eV": 1.86, "path_crosses_the_crystal": "along b", "hops_calculated_in_DFT": [{"between": "two Cr sites", "length_Å": 2.72, "saddle_above_the_lowest_form_eV": 1.86}], "neighbours_of_the_moving_atom": {"at_the_limiting_saddle": "2 P at 2.28 Å and 2 Zr at 2.76 Å", "nearest_other_atom_there": "Cr at 2.87 Å", "nearest_P_there_had_they_not_moved": "2.04 Å", "nearest_P_when_it_is_on_its_lattice_site": "4 at 2.45 to 2.51 Å"}, "by_the_learned_potential_alone": {"barrier_without_size_correction_eV": 1.24, "energies_along_the_limiting_hop_without_size_correction_eV": [0.0, 0.35, 0.99, 1.24, 0.96, 0.32, 0.0], "limiting_hop_bows_by_Å": 0.0}}, "structure": {"cell": {"a": 6.449, "b": 3.738, "c": 7.659}, "sites": [["Zr", "4c", 0.0275, 0.25, 0.1735], ["Cr", "4c", 0.137, 0.25, 0.5571], ["P", "4c", 0.2674, 0.25, 0.8666]], "relaxed_in": "r²SCAN", "starting_structure": "a calculated one from the Materials Project"}, "ground_state": {"method": "r²SCAN", "program": "dft", "energy_above_hull_meV_per_atom": 21, "magnetic_order": "antiferromagnetic"}, "notes_on_the_results": {"notes": ["The barrier isn't corrected for the strain between the defect and its periodic copies, which is often worth 0.1 eV. The potential's correction, from a cell of 288 atoms (16.8 Å), wasn't applied, since the potential misses r²SCAN's energy for a form or saddle here by over 0.2 eV. The potential's own barrier is about the same in both cells, at 1.24 and 1.24 eV.", "The supercell's net moment is 3.9 μB with the vacancy at rest, and 3.4 at the saddle, where the moving Cr has 2.9. Each was started from one pattern of spins, and other states of the spins or orbitals, which weren't searched, could shift the barrier. Hops that differ only in the spins of their two sites count as one, so another of them may be lower.", "On the potential's vacancy and saddle, r²SCAN found forces of 0.23 eV/Å (rms). Relaxing them in r²SCAN moved atoms by up to 0.13 Å. That took 3 steps for the vacancy and 2 steps for the saddle.", "Of 7 candidate hops, the potential has a finished band for 1. The search dropped 5 of the 7 beforehand, for lying over about 5 eV halfway or for sliding to another resting place. Those with no finished band include one of 3.74 Å along b, whose roughly relaxed middle lies at 4.02 eV.", "No barrier is given for all three directions, since the search in the learned potential found no path in all three directions among the hops of up to 6.3 Å that it screened. It dropped 5 of those, for lying over about 5 eV halfway or for sliding to another resting place. Longer hops weren't tried.", "For such a defect a potential can be much farther from DFT than for a simple ion in a salt. To the potential this lattice is stretched, with a mean tension of 4.5 GPa, which can shift its own values. PET-OMat takes no spins as input, and learned mostly from parallel ones.", "In the supercell the potential has 1.24 eV for the saddle that limits its own easiest path, and on the same structures, with no atom moved, a second potential, MACE-MPA-0, has 1.42 eV."]}, "run_times": {"this_property": ["The learned potential PET-OMat, relaxations and nudged elastic bands for a vacancy's hops, then single points of the smaller cell in MACE-MPA-0 (47 atoms, at least 1 path, minima and saddles relaxed again with 287 atoms): 78 s on 16 vCPUs (AMD EPYC).", "The learned potential PET-OMat, finite-difference Hessian to precondition DFT's steps, 2 runs (47 atoms): 36 to 37 s each on 4 vCPUs (AMD EPYC).", "r²SCAN single point, 8 runs (47 atoms, 72 k-points, spin-polarised): 72 s to 4.0 min each on 16 vCPUs (AMD EPYC), summing to 20 min.", "Together these used 5.8 vCPU-hours."]}}